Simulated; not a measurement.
{"formula": "Mg2CrTaN4", "space_group": "P2/m", "property": "magnetic ground state among collinear orders", "method": {"name": "r²SCAN", "program": "dft", "known_error": "On insulators without a U in our tests, it told rightly whether a magnet has a net moment or is an antiferromagnet in 124 of 135, missed measured ordered moments by 0.4 μB on average, and gave an order to 9 of 22 that really have none. Its competing phases and elements may have used any of our builds. Put on one zero, their energies agreed within 0.13 meV per atom in nine of ten, but about one magnetic run in fifty ended in another state."}, "notes": ["The moments are spins alone, and a site's is that within a sphere whose radius is about 0.4 of its atom's shortest bond.", "The values with spin–orbit coupling rest on a further run, with no atom moved and the spins started along c. All the others leave it out."], "caution": "Some of these results are doubtful; see the notes after them.", "values": {"magnetic_order": "antiferromagnetic", "kind_of_order_is_decided_in_this_method": true, "net_moment_μB_per_formula_unit": 0.0, "site_moments_μB": {"Cr": [2.35, -2.35]}, "with_spin_orbit": {"sizes_of_spin_moments_μB": {"Cr": 2.35}}, "without_it_on_the_same_k_points": {"sizes_of_spin_moments_μB": {"Cr": 2.35}}, "list_of_orders": [{"order": "the ground state's order (spins opposed in all of the Cr–Cr pairs at 3.06 Å, none at 5.20 Å and none at 5.32 Å)", "energy_meV_per_magnetic_atom": -60}, {"order": "spins opposed in all of the Cr–Cr pairs at 3.06 Å, none at 5.20 Å and half at 5.32 Å", "energy_meV_per_magnetic_atom": -57}, {"order": "spins opposed in all of the Cr–Cr pairs at 3.06 Å, none at 5.20 Å and all at 5.32 Å", "energy_meV_per_magnetic_atom": -54}, {"order": "spins opposed in all of the Cr–Cr pairs at 3.06 Å, all at 5.20 Å and none at 5.32 Å", "energy_meV_per_magnetic_atom": -39}, {"order": "parallel spins", "energy_meV_per_magnetic_atom": 0}]}, "structure": {"cell": {"a": 5.195, "b": 3.048, "c": 5.323, "beta": 108.79}, "sites": [["Mg", "1a", 0, 0, 0], ["Mg", "1e", 0.5, 0.5, 0], ["Cr", "1f", 0, 0.5, 0.5], ["Ta", "1g", 0.5, 0, 0.5], ["N", "2m", 0.2465, 0, 0.7339], ["N", "2n", 0.2581, 0.5, 0.2669]], "relaxed_in": "r²SCAN", "starting_structure": "a calculated one from the Alexandria database"}, "ground_state": {"method": "r²SCAN", "program": "dft", "energy_above_hull_meV_per_atom": 0}, "notes_on_the_results": {"notes": ["By their coarse meshes of k-points, the list's energies can be several meV off.", "Spins are opposed in all of the Cr–Cr pairs at 3.05 Å. The spins form alternating (010) layers, 3.0 Å apart.", "This is the lowest state found from 11 collinear starts. The list's distances and energies, per Cr, are from rougher runs with fewer k-points, on the structure relaxed from parallel spins. With the two compared states relaxed and with the full k-points, this state lies 63 meV per Cr below parallel spins. The list leaves out further states, from −35 up. In the list, the state at 0 is a metal.", "Without a U, the gap in r²SCAN of a compound with moments on an open d shell can be several times too narrow."]}}